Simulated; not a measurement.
{"formula": "SrY2O4", "space_group": "Fd-3m", "property": "Seebeck coefficient against doping and temperature", "of": {"carriers": "holes"}, "method": {"name": "Boltzmann equation at a constant relaxation time, on r²SCAN's bands with spin–orbit coupling", "program": "The DFT code and BoltzTraP2 26.3.1", "known_error": "In our only tests with gaps over 1 eV in r²SCAN, on three oxides and TiCoSb, whose gaps reach 2.2 eV, it fell short of all 14 measured coefficients, typically by a third."}, "notes": ["BoltzTraP2 interpolated the bands from 59 k-points that symmetry leaves distinct, and misses further points near the edges by about 3 meV.", "Each mass is that of one parabolic band with as many holes and the same conductivity or Seebeck coefficient.", "While one sign of carrier conducts, the coefficient depends on how the relaxation time changes with energy, and not on its length. The second set of values has scattering in proportion to the density of states, which in doped crystals missed measurements by more, nearly always falling short, and sometimes had the wrong sign.", "Doping only moves the Fermi level in the static crystal's bands, which is crude at 10²¹ per cm³. Phonon drag and polarons are left out, and whether the crystal can be so doped or so heated isn't calculated.", "The remaining notes are on the crystal's structure and ground state.", "The gap in r²SCAN is typically 20 to 30% too narrow, by our tests."], "caution": "Some of these results are doubtful; see the notes after them.", "values": {"net_doping_per_cm3": [1e+18, 1e+19, 1e+20, 1e+21], "seebeck_coefficient_microvolt_per_K": {"300 K": [729, 531, 335, 151], "600 K": [799, 601, 402, 206], "900 K": [836, 637, 439, 241]}, "seebeck_coefficient_with_scattering_by_density_of_states_microvolt_per_K": {"300 K": [671, 473, 279, 107], "600 K": [752, 554, 356, 162], "900 K": [795, 597, 398, 201]}, "conductivity_over_relaxation_time_1e18_per_ohm_m_s": {"300 K": [0.016, 0.16, 1.6, 15], "600 K": [0.012, 0.12, 1.2, 12], "900 K": [0.0092, 0.092, 0.91, 8.6]}, "fermi_level_below_the_valence_band_top_eV": {"300 K": [-0.15, -0.1, -0.03, 0.04], "600 K": [-0.37, -0.25, -0.13, 0.0], "900 K": [-0.61, -0.43, -0.25, -0.06]}, "conductivity_mass_in_electron_masses": {"300 K": [1.8, 1.8, 1.8, 1.8], "600 K": [2.3, 2.3, 2.3, 2.4], "900 K": [3.1, 3.1, 3.1, 3.3]}, "seebeck_mass_in_electron_masses": {"300 K": [6.2, 6.2, 6.2, 6.2], "600 K": [5.3, 5.3, 5.3, 5.1], "900 K": [4.7, 4.7, 4.7, 4.5]}, "highest_power_factor_over_relaxation_time_1e10_W_per_m_K2_s": {"300 K": 35, "600 K": 49, "900 K": 50}, "doping_at_that_power_factor_per_cm3": {"300 K": 1e+21, "600 K": 1e+21, "900 K": 1e+21}, "seebeck_coefficient_at_that_power_factor_microvolt_per_K": {"300 K": 154, "600 K": 206, "900 K": 241}, "gap_of_these_bands_eV": 4.34}, "structure": {"origin_choice": 2, "cell": {"a": 9.78}, "sites": [["Sr", "8a", 0.125, 0.125, 0.125], ["Y", "16d", 0.5, 0.5, 0.5], ["O", "32e", 0.2669, 0.2669, 0.2669]], "relaxed_in": "r²SCAN", "starting_structure": "a calculated one from the Open Quantum Materials Database"}, "ground_state": {"method": "r²SCAN", "program": "dft", "energy_above_hull_meV_per_atom": 26, "magnetic_order": "none"}, "notes_on_the_results": {"notes": ["The bands have a gap of 4.34 eV, against a gap of 4.34 eV without spin–orbit coupling.", "Within 0.3 eV of their top, the valence bands have maxima at X (3 valleys, shared by 2 bands), at L (4 valleys, 0.20 eV lower), at L (4 valleys, 0.22 eV lower) and at Γ (one valley, shared by 3 bands, 0.25 eV lower). Valleys with a barrier of under 15 meV between them count as one.", "The highest power factor is sought among the dopings of 10¹⁷ to 10²¹ per cm³ that give the coefficient the carriers' own sign, and leave the Fermi level within 0.5 eV of the gap. At 600 and 900 K it is still rising at one of those limits.", "The remaining notes are on the crystal's structure and ground state.", "The crystal lies 26 meV per atom above another structure of this formula, a measured one (COD 2002282) in space group Pnma."]}, "run_times": {"this_property": ["r²SCAN+SOC single point with band energies, 3 runs (14 atoms, 4×4×4 k-mesh): from 9 s (bands at 7 k-points) to 23 s (bands at 76 k-points) on 16 vCPUs (AMD EPYC), summing to 42 s.", "BoltzTraP2, band interpolation and Boltzmann transport (14 atoms, 15 bands, 59 irreducible k-points): 7 s on 4 vCPUs (AMD EPYC).", "BoltzTraP2, band interpolation and search for valleys (14 atoms, 15 bands, 59 irreducible k-points): 3 s on 4 vCPUs (AMD EPYC).", "Together these used 12 vCPU-minutes."]}}